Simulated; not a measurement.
{"formula": "YPd4In2Ga", "space_group": "R-3m", "property": "electric field gradients and quadrupole couplings", "method": {"name": "r²SCAN", "program": "our DFT code", "known_error": "In our tests on 74 crystals, 83 quadrupole couplings of various elements lay typically 10% from the measured ones, and within 25% four times in five, though small ones can be far off."}, "notes": ["The gradients are for atoms at rest. Vzz is the tensor's principal value of largest size. A coupling is the size of eQVzz/h, for the isotope's tabulated quadrupole moment Q (Stone, IAEA, INDC(NDS)-0833, 2021). A site's number counts its element's sites in the structure's order.", "Spin–orbit coupling is left out, which can move the gradients at and beside In. In our tests it moved some heavy elements' by next to nothing, and Bi's in Bi₂Se₃ by over half."], "caution": "Some of these results are doubtful; see the notes after them.", "values": {"sites": {"Y": {"Vzz_1e21_V_per_m2": -2.38, "asymmetry": 0.0}, "Pd1": {"Vzz_1e21_V_per_m2": 4.89, "asymmetry": 0.0, "isotope": "105Pd", "quadrupole_coupling_size_MHz": 78.1, "highest_NQR_line_MHz": 23.4}, "Pd2": {"Vzz_1e21_V_per_m2": 3.79, "asymmetry": 0.0, "isotope": "105Pd", "quadrupole_coupling_size_MHz": 60.5, "highest_NQR_line_MHz": 18.1}, "In": {"Vzz_1e21_V_per_m2": 6.89, "asymmetry": 0.0, "isotope": "115In", "quadrupole_coupling_size_MHz": 129, "highest_NQR_line_MHz": 21.4}, "Ga": {"Vzz_1e21_V_per_m2": -5.52, "asymmetry": 0.0, "Vzz_axis": "along c (towards a neighbouring Pd)", "isotope": "69Ga", "quadrupole_coupling_size_MHz": 22.8, "highest_NQR_line_MHz": 11.4}}}, "structure": {"cell": {"a": 4.644, "c": 22.888}, "sites": [["Y", "3a", 0, 0, 0], ["Pd", "6c", 0, 0, 0.1304], ["Pd", "6c", 0, 0, 0.3914], ["In", "6c", 0, 0, 0.252], ["Ga", "3b", 0, 0, 0.5]], "relaxed_in": "r²SCAN", "starting_structure": "a calculated one from the Alexandria database"}, "ground_state": {"method": "r²SCAN", "program": "our DFT code", "energy_above_hull_meV_per_atom": 72, "magnetic_order": "none"}, "notes_on_the_results": {"notes": ["By Löwdin's projections, Ga's p orbital along the axis of Vzz holds 0.74 electrons, and the two across it 0.72 each on average. These counts move charge from anions to cations, so they compare only between sites with like neighbours, and to about 0.03 electron. In our tests an imbalance of under 0.2 electron followed the gradient poorly.", "The gradient at Pd1 and Pd2 is what is left of large parts that cancel. In our repeats of gradients over 0.3 × 10²¹ V/m² that passed our other checks, our DFT code's and VASP's sizes differed by over a quarter at 3 of 36 sites of Pd and 12 of 55 of Pt.", "At Y, Pd1, Pd2 and In, a coarser mesh of k-points may change the gradient by up to a quarter, or by 0.04 × 10²¹ V/m² where it is small."]}, "run_times": {"this_property": ["Our DFT code, r²SCAN single point with electric field gradients (8 atoms, 2,916 k-points): 19 s on 16 vCPUs (AMD EPYC).", "Our DFT code, r²SCAN single point with electric field gradients (8 atoms, 1,372 k-points): 32 s on 4 vCPUs (AMD EPYC).", "Our DFT code, r²SCAN single point (8 atoms, 784 k-points): 25 s on 4 vCPUs (AMD EPYC).", "Together these used 8.9 vCPU-minutes."]}}